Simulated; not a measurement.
{"formula": "NaIrH2Cl8", "space_group": "C2/m", "property": "orbital make-up of the electronic states", "method": {"name": "r²SCAN+rVV10, with Löwdin's projections of the states", "program": "our DFT code", "known_error": "In our tests on 61 crystals, our DFT code and VASP agreed within 0.05 eV on a centre and 1 point on a share nine times in ten, but another choice of orbitals often changes a share by 10 to 60% of itself, and typically moves a centre by 0.1 eV, or by 0.3 for an early metal's d and 0.7 for a metal's p."}, "notes": ["Our DFT code projects the states on free atoms' orbitals, made orthogonal by Löwdin's method, and our own script averages over energy, so counts and shares are approximate.", "A shell's centre is the mean energy of the middle 80% of its filled states, over all its element's atoms, and its marks are the means around their 10% and 90% points. Its count includes its share of the bonds, so a formally empty shell has one too.", "Energies are from the valence-band top, and states are counted down to −12 eV, or −17 for Cl 3p. A shell may have gaps between its marks, so its centre is a mean and needn't be a level. Weight in a distant band can pull a mark far out, and the centre too.", "The shares of the highest filled and the lowest empty state are means over any states that are degenerate with them. Those within 0.3 eV can differ, since a flatter band nearby can outweigh that state.", "The rest of the states lies in shells that aren't named, such as most elements' outer s, or in no orbital, as between the atoms. Most metals' empty p shells aren't projected on, so their neighbours' counts and shares take in part of that weight.", "These states are calculated without spin–orbit coupling, which would split Ir 5d.", "The remaining notes are on the crystal's structure and ground state.", "Without a U, the gap in r²SCAN+rVV10 of a compound with moments on an open d shell can be several times too narrow.", "The magnetic orders were compared without spin–orbit coupling, which is strong on Ir, and can change which is lowest.", "r²SCAN+rVV10 can choose the wrong magnetic order, or give one to a crystal that really has none."], "caution": "The crystal's structure or ground state is in some doubt; see the notes after the results.", "values": {"filled_shells": {"Ir 5d": {"electrons_per_atom": 6.8, "centre_eV": -3.82, "lower_mark_eV": -5.4, "upper_mark_eV": -0.4}, "H 1s": {"electrons_per_atom": 0.4, "centre_eV": -5.64, "lower_mark_eV": -5.8, "upper_mark_eV": -5.0}, "Cl 3p": {"electrons_per_atom": 5.3, "centre_eV": -2.29, "lower_mark_eV": -5.2, "upper_mark_eV": -0.8}}, "shares_within_0.3_eV_of_the_valence_band_top_percent": {"Cl 3p": 52, "Ir 5d": 46, "the rest": 2}, "shares_within_0.3_eV_of_the_conduction_band_bottom_percent": {"Cl 3p": 51, "Ir 5d": 48, "the rest": 1}, "shares_of_the_highest_filled_state_percent": {"Cl 3p": 54, "Ir 5d": 45, "the rest": 1}, "shares_of_the_lowest_empty_state_percent": {"Ir 5d": 50, "Cl 3p": 48, "H 1s": 1, "the rest": 1}}, "structure": {"cell": {"a": 9.58, "b": 7.202, "c": 7.679, "beta": 92.66}, "sites": [["Na", "2a", 0, 0, 0], ["Ir", "2c", 0, 0, 0.5], ["H", "4i", 0.2876, 0, 0.8125], ["Cl", "4i", 0.2375, 0, 0.5048], ["Cl", "4i", 0.2947, 0, 0.9818], ["Cl", "8j", 0.0051, 0.2293, 0.7122]], "relaxed_in": "r²SCAN+rVV10", "starting_structure": "a calculated one from the Alexandria database"}, "ground_state": {"method": "r²SCAN+rVV10", "program": "our DFT code", "energy_above_hull_meV_per_atom": 18, "magnetic_order": "antiferromagnetic"}, "notes_on_the_results": {"notes": ["The remaining notes are on the crystal's structure and ground state.", "The crystal's relaxation began in space group P-1 with 12 atoms in the primitive cell, and ended within 0.03 Å of the higher symmetry of space group C2/m.", "By the formula's charges, its Ir has four 5d electrons, and in an octahedron spin–orbit coupling usually leaves such an ion with no moment (J = 0). So the real crystal may well have no moments on Ir, and no order of them. In our tests K₂OsBr₆ and Ba₂YIrO₆ kept their moments even with the coupling, though both are really non-magnetic (Warzanowski et al., doi:10.1103/PhysRevB.108.125120, 2023; and Hammerath et al., arXiv:1707.06027, 2017)."]}, "run_times": {"this_property": ["Our DFT code, r²SCAN+rVV10 single point with density of states (24 atoms, 48 k-points, 384-point k-mesh for the density of states, spin-polarised): 1.8 min on 16 vCPUs (Intel Xeon)."]}}